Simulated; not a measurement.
{"fragment": "SiHI2", "formula": "SiHI2", "face": "Cu(111)", "about": "Part of a network of reactions for the thermal atomic layer deposition of Cu on itself. The slab was cut from the crystal at rev-vdW-DF2's lattice (a = 3.608 Å), and is 6.2 Å thick, with its lowest 50% of atoms held. In rev-vdW-DF2's tests of this slab with Cl, CO and an adatom, a finer k-mesh than the energies' moved an energy of adsorption by up to 0.02 eV (1.4%), a wider cell (where the site was the same) by 0.03 eV (2.2%), and more held layers by 0.04 eV (3.0%), where the percentages are of those energies' mean size.", "method": "Plane-wave PAW DFT. rev-vdW-DF2 made the structures and vibrations, from starts that learned potentials proposed, and r²SCAN+rVV10, optB88-vdW and RPBE are single points on those structures. optB88-vdW is close kin to rev-vdW-DF2, so their agreement shows little, and RPBE has no dispersion, so it binds large fragments too weakly. A star marks what is adsorbed. Each fragment is alone in its cell on a clean face, where a film that grows is crowded and rough. Energies are electronic, with no zero-point energy unless they say so. The slab is Cu64, with its lowest 32 atoms held, in a cell of 0.90 nm² by 22.5 Å, with a dipole correction. Its k-mesh is 2×2 shifted for structures and 4×4 shifted for energies, which are extrapolated from a Gaussian smearing of 0.2 eV. Each energy had a search for lower electronic states. rev-vdW-DF2's also tested for a magnet, and the other methods have spin only where it found one. Free molecules and solids were relaxed in rev-vdW-DF2 too, in cells and meshes of their own, and each method has one cutoff for them and the slab. Atoms count as bonded within 1.22 times the sum of their covalent radii plus 0.1 Å, and hollows of different stacking aren't told apart. Wavenumbers are with the slab held still, so by the reduced mass the stretch of a bond to one of its atoms is too low, by up to about half where that atom is much the lighter.", "search": "The learned potential PET-MAD relaxed 112 starts, which were made by docking it at random sites. It then tried 64 changes to the lowest. Another learned potential relaxed 144 more starts. DFT relaxed 2 of the proposed structures.", "known_errors": ["Against 9 binding energies of H, O and small molecules on Ru, Rh and Ir, derived from measurements, the mean absolute error was 0.33 eV (29% of the mean size) in rev-vdW-DF2, 0.49 (43%) in r²SCAN+rVV10, 0.33 (29%) in optB88-vdW and 0.29 (25%) in RPBE. In rev-vdW-DF2, all of them were too strong. RPBE's error is mostly that of NH₃ and two alkanes, which it binds too weakly or not at all. In rev-vdW-DF2, 7 differences between them of over 0.2 eV (0.61 on average) were 25% off, and 100% had the right sign. So rev-vdW-DF2 missed our pass mark (0.2 eV and 25%, with differences under 50% off and 85% right in sign). Trends between faces are barely tested. No measured case had a halogen, a precursor or a large ligand, or was on Mo or a compound.", "A random 75 early fragments were searched again, about three times as hard and from another seed. In rev-vdW-DF2 that found a state over 0.1 eV lower (3% of a mean formation energy) in 6 of them, by at most 0.8 eV. The larger ones among them had had about 50 to 65 starts on PET-MAD, where later ones have 112."], "first_starts_that_became_something_else_on_PET-MAD": {"SiH* + 2 I*": 81, "SiHI* + I*": 12}, "run_times": ["a search for a fragment's poses with the learned potential PET-MAD (68 atoms): 662 s on 16 vCPUs (Intel Xeon).", "relaxations with a learned potential, and not DFT (68 atoms): 25 s on one shared H100.", "rev-vdW-DF2 relaxation of a slab, 3 runs (64 to 68 atoms): 33 to 354 s each on 16 vCPUs (AMD EPYC, Intel Xeon).", "rev-vdW-DF2 single point on a slab, with a search for lower electronic states, 2 runs (64 atoms): 61 to 339 s each on 16 vCPUs (AMD EPYC, Intel Xeon).", "r²SCAN+rVV10 single point on a slab, with a search for lower electronic states (64 atoms): 156 s on 16 vCPUs (AMD EPYC).", "optB88-vdW single point on a slab, with a search for lower electronic states (64 atoms): 51 s on 16 vCPUs (AMD EPYC).", "RPBE single point on a slab, with a search for lower electronic states (64 atoms): 42 s on 16 vCPUs (AMD EPYC)."]}